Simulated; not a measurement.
{"formula": "Rb2TiBr2Cl4", "space_group": "I4/mmm", "property": "Bader charges", "method": {"name": "r²SCAN+rVV10, with Bader's analysis of the density", "program": "our DFT code", "known_error": "In our tests on over 100 crystals, our DFT code's and VASP's mean charges of an element differed by 0.01 e in the median, and by about 0.3 e at most, in perchlorates, where our DFT code's match a calculation with all the electrons."}, "notes": ["A Bader charge is not an oxidation state: in a salt it's usually smaller, and in an alloy it also counts how the atoms share the space.", "Our own script averages the atoms' charges, and gives any maximum of the density on a bond between two like atoms of a non-metal or metalloid to those atoms.", "The remaining notes are on the crystal's structure and ground state.", "The gap of a halide in r²SCAN+rVV10 is typically 25 to 35% too narrow, by our tests."], "values": {"mean_charges_e": {"Rb": 0.88, "Ti": 2.06, "Br": -0.6, "Cl": -0.65}, "mean_basin_volumes_Å3": {"Rb": 27.1, "Ti": 8.4, "Br": 34.9, "Cl": 30.3}}, "structure": {"cell": {"a": 7.101, "c": 10.058}, "sites": [["Rb", "4d", 0, 0.5, 0.25], ["Ti", "2a", 0, 0, 0], ["Br", "4e", 0, 0, 0.2507], ["Cl", "8h", 0.2332, 0.2332, 0]], "relaxed_in": "r²SCAN+rVV10", "starting_structure": "a calculated one, made by putting other elements into a structure from the Materials Project or the Crystallography Open Database and relaxing it with the learned potential PET-OMat"}, "ground_state": {"method": "r²SCAN+rVV10", "program": "our DFT code", "energy_above_hull_meV_per_atom": 3, "magnetic_order": "none"}, "notes_on_the_results": {"notes": ["The remaining notes are on the crystal's structure and ground state.", "The crystal's relaxation began in space group Fmmm with 9 atoms in the primitive cell, and ended within 0.03 Å of the higher symmetry of space group I4/mmm."]}, "run_times": {"this_property": ["Our DFT code, r²SCAN+rVV10 single point with Bader charges (9 atoms, 144 k-points): 29 s on 4 vCPUs (Intel Xeon)."]}}